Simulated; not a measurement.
{"subject": "Diffusion of one Co adatom at a close-packed step of Au(100)", "series": ["Adatoms at a close-packed step of Au(100), in which the adatom changes", "Co adatoms at a close-packed step of metals' fcc (100) faces, in which the substrate's metal changes"], "substrate": "The cell has Au₈₀ and one adatom, in 11.60 × 13.29 Å at 84°, and is 24.1 Å high. It was cut from the fcc crystal (a = 4.101 Å in r²SCAN+rVV10), with close-packed rows along x, and its lowest 40 atoms are held. The slab is the vicinal (9 1 1) face, whose straight steps have no kinks and lie only four or five rows apart. The clean slab was relaxed in each semilocal method, also from one random shake, which found nothing lower by over 0.02 eV. No other reconstruction was tried, whatever the real face does.", "method": {"r²SCAN+rVV10": "Plane-wave PAW in the DFT code, with a cutoff of 510 eV (the middle of a smooth one), 3 × 3 k-points centred on Γ, Gaussian smearing of 0.15 eV extrapolated to zero, and a dipole correction. Spin is collinear, with a free moment. Each site and saddle is converged to 0.03 eV/Å on DFT's own forces, and each saddle's DFT curvature along its path is negative or nearly zero, unless a doubt says otherwise. Forces had an SCF tolerance of 1e-6 eV an atom, which is looser than the default. Each energy had the default, and the program's search for lower electronic states.", "PBEsol": "Converged in the same way at its own lattice constant (-0.4%), with a cutoff of 420 eV. Its points began at r²SCAN+rVV10's, and it had no search of its own for other sites or paths.", "RPBE": "Converged in the same way at its own lattice constant (+2.4%), with a cutoff of 420 eV. Its points began at r²SCAN+rVV10's, and it had no search of its own for other sites or paths.", "search": "The learned potential PET-OMat-S v1.0.0, corrected to this case's 33 r²SCAN+rVV10 points, proposed the structures. From 19 unlike places it found 4 sites and traced 6 paths between sites, and 1 exchange with one surface atom, of which DFT followed the lowest if it came within about 0.6 eV of the hops. Every energy here is DFT's, but which sites a saddle joins, and the stability of each point in other directions, rest on that corrected potential.", "left_out": "The energies have no zero-point or thermal part, and no spin–orbit coupling. The cell is neutral, and the surface has no defects but those named."}, "known_errors": ["Against 5 measured barriers along steps, r²SCAN+rVV10's median error is 35% (0.27 eV), and against 10 measured Ehrlich–Schwoebel barriers it is 0.15 eV (120% of their mean size), with 0.68 eV the worst. PBEsol's are 39% and 136%, and RPBE's 30% and 98%. Always guessing the median measured value would err by 18% and 0.05 eV (44%), so both miss our marks. It was noticed afterwards that one measured descent probably counts from a trap at the step's brink. Counted so, r²SCAN+rVV10's median error falls to 0.10 eV (85%), which still misses. Real steps have kinks, at which descent can be easier. On flat faces, mostly of metals, r²SCAN+rVV10's barriers have a median error of 26% against 87 measurements, which misses our mark of 20%.", "Against 26 measured adsorption energies of metal atoms, nearly all on metals, r²SCAN+rVV10's median error is 26% (0.53 eV; always guessing the measured median gives 15%), and it binds too strongly in 21. That misses our mark of 10%.", "A harder search from other starts, begun on another potential, was made for 7 random cases of this sort (1 slower one had not ended, and may do worse). It changed none of 27 barriers by over 0.03 eV, and 1 more had a value in only one of the searches. Rearranged structures are only met by chance, and it met one over 0.1 eV below the usual search's lowest in none of those cases.", "In 4 random cases at steps, one more layer with a finer k-mesh and more vacuum changed barriers by a mean of 0.02 eV (4% of their mean size) and at most 0.05 eV, and adsorption energies by a mean of 0.01 eV (1% or less of their mean size) and at most 0.01 eV. It changed one case's Ehrlich–Schwoebel barriers by more, from +0.09 to -0.06 eV by a hop, and from -0.07 to -0.16 by exchange. Wider terraces weren't tried. "], "meanings": "An adsorption energy is from the clean slab and the free atom, and is negative where the atom binds. The terrace's hop runs along the step, between the first and second rows behind the edge's own. A barrier for descending counts from the lowest site at the brink, or from the terrace's if the brink has none. An Ehrlich–Schwoebel barrier is the descent's saddle less that of the terrace's hop. In an exchange the adatom takes the place of an atom of the edge, and pushes it out to the step's foot. Exchange on the terrace and along the foot isn't covered, though on some (100) faces it is the terrace's easier move.", "energies_eV": {"barrier for hopping on the terrace": {"r²SCAN+rVV10": 0.914, "PBEsol": 1.084, "RPBE": 0.836}, "barrier for hopping along the step's foot": {"r²SCAN+rVV10": 0.579, "PBEsol": 0.675, "RPBE": 0.521}, "barrier for descending by a hop": {"r²SCAN+rVV10": 1.122, "PBEsol": 1.295, "RPBE": 0.944}, "Ehrlich–Schwoebel barrier, by a hop": {"r²SCAN+rVV10": 0.207, "PBEsol": 0.202, "RPBE": 0.105}, "barrier for descending by exchange": {"r²SCAN+rVV10": 0.332, "PBEsol": 0.336, "RPBE": 0.152}, "Ehrlich–Schwoebel barrier, by exchange": {"r²SCAN+rVV10": -0.583, "PBEsol": -0.757, "RPBE": -0.687}, "energy at the step's foot, from the terrace": {"r²SCAN+rVV10": -0.218, "PBEsol": -0.186, "RPBE": -0.134}, "adsorption energy at the step's foot": {"r²SCAN+rVV10": -3.922, "PBEsol": -4.166, "RPBE": -2.998}}, "agreement_between_methods": ["The barrier for hopping along the step's foot spans 0.154 eV among these 3 methods, or 26% of their mean size.", "The adsorption energy at the step's foot spans 1.168 eV among these 3 methods, or 32% of their mean size.", "Of descent by a hop and descent by exchange, descent by exchange is lower in r²SCAN+rVV10, PBEsol and RPBE.", "They agree on the sign of each energy that more than one of them gives."], "rates_per_second": {"about": "At 25, 100, 250 and 400 °C, for crossing one copy of that saddle from the site that its barrier counts from, by transition-state theory with no tunnelling or recrossing. Every method takes r²SCAN+rVV10's prefactors, which treat the adatom alone, on a held slab, as a quantum harmonic oscillator. The prefactors haven't been checked against measurements, and an error of 0.1 eV in a barrier changes a rate 49-fold at 25 °C and 5.6-fold at 400 °C.", "hopping on the terrace": {"prefactor": "4.7e12, 4.6e12, 4.6e12, 4.6e12 (from vibrations of 4.6, 5.1 and 5.3 THz at the site, and 4.7 and 5.8 THz across the saddle)", "r²SCAN+rVV10": "1.7e-3, 2.1e0, 7.2e3, 6.6e5", "PBEsol": "2.2e-6, 1.1e-2, 1.7e2, 3.5e4", "RPBE": "3.4e-2, 2.4e1, 4.1e4, 2.5e6", "fastest_over_slowest": "1.6e4, 2.2e3, 2.4e2, 72"}, "hopping along the step's foot": {"prefactor": "4.8e12, 4.7e12, 4.7e12, 4.7e12 (from vibrations of 4.4, 4.4 and 5.2 THz at the site, and 3.6 and 5.9 THz across the saddle)", "r²SCAN+rVV10": "7.8e2, 7.2e4, 1.2e7, 2.2e8", "PBEsol": "1.9e1, 3.6e3, 1.5e6, 4.1e7", "RPBE": "7.4e3, 4.3e5, 4.5e7, 5.9e8", "fastest_over_slowest": "4.0e2, 1.2e2, 30, 14"}, "descending by a hop": {"prefactor": "4.6e12, 4.6e12, 4.5e12, 4.5e12 (from vibrations of 4.5, 5.2 and 5.3 THz at the site, and 4.8 and 5.7 THz across the saddle)", "r²SCAN+rVV10": "5.0e-7, 3.2e-3, 7.1e1, 1.8e4", "PBEsol": "5.9e-10, 1.5e-5, 1.5e0, 9.1e2", "RPBE": "5.1e-4, 8.1e-1, 3.7e3, 3.9e5", "fastest_over_slowest": "8.6e5, 5.5e4, 2.4e3, 4.2e2"}, "descending by exchange": {"prefactor": "4.7e12, 4.6e12, 4.6e12, 4.6e12 (assumed to be that for hopping on the terrace, so these rates may be tenfold off or more)", "note": "The barrier is under 3 kT from 400 °C in RPBE. The motion is then no longer by separate hops, and the rate is only a scale.", "r²SCAN+rVV10": "1.1e7, 1.5e8, 2.9e9, 1.5e10", "PBEsol": "9.7e6, 1.3e8, 2.7e9, 1.4e10", "RPBE": "1.3e10, 4.1e10, 1.6e11, 3.3e11", "fastest_over_slowest": "1.3e3, 3.1e2, 59, 24"}}, "sites_and_saddles_in_r²SCAN+rVV10": {"terrace site": {"nearest_neighbours_A": "4 Au at 2.52", "distance_beyond_the_edge's_row_A": -4.25, "height_over_the_edge's_row_A": 1.41, "most_displaced_atom_of_the_slab": "Au, by 0.18 Å", "adatom's_Bader_charge_e": 0.53, "adatom's_Hirshfeld_moment_muB": 2.12, "cell's_moment_muB": 2.14, "change_in_the_work_function_eV": -0.17, "atoms_around_the_adatom_A": "Co 0.00 0.00 0.00; Au 1.57 -1.33 -1.44; Au 1.59 1.67 -1.00; Au -1.58 -1.33 -1.44; Au -1.59 1.68 -1.01; Au 0.00 0.48 -3.18"}, "saddle on the terrace": {"energy_over_the_terrace_site_eV": 0.914, "nearest_neighbours_A": "2 Au at 2.45", "distance_beyond_the_edge's_row_A": -4.24, "height_over_the_edge's_row_A": 2.0, "most_displaced_atom_of_the_slab": "Au, by 0.18 Å", "adatom's_Bader_charge_e": 0.47, "adatom's_Hirshfeld_moment_muB": 2.25, "cell's_moment_muB": 2.24, "change_in_the_work_function_eV": -0.41, "adatom's_rough_share_of_the_motion_along_the_path": 0.93, "atoms_around_the_adatom_A": "Co 0.00 0.00 0.00; Au 0.00 1.83 -1.63; Au 0.00 -1.31 -2.07; Au 2.89 1.64 -1.61; Au -2.89 1.65 -1.61; Au -2.89 -1.16 -2.02; Au 2.89 -1.17 -2.02; Au -1.43 0.57 -3.84; Au 1.43 0.57 -3.84"}, "site at the brink": {"energy_over_the_terrace_site_eV": -0.001, "nearest_neighbours_A": "2 Au at 2.51, 2 Au at 2.53", "distance_beyond_the_edge's_row_A": -1.39, "height_over_the_edge's_row_A": 1.36, "most_displaced_atom_of_the_slab": "Au, by 0.17 Å", "adatom's_Bader_charge_e": 0.52, "adatom's_Hirshfeld_moment_muB": 2.12, "cell's_moment_muB": 2.12, "change_in_the_work_function_eV": -0.19, "atoms_around_the_adatom_A": "Co 0.00 0.00 0.00; Au -1.56 -1.38 -1.41; Au 1.57 -1.37 -1.41; Au 1.54 1.69 -1.09; Au -1.54 1.70 -1.09; Au 0.01 0.52 -3.19"}, "saddle of the descent by a hop": {"energy_over_the_terrace_site_eV": 1.121, "nearest_neighbours_A": "2 Au at 2.45", "distance_beyond_the_edge's_row_A": 0.54, "height_over_the_edge's_row_A": 1.82, "most_displaced_atom_of_the_slab": "Au, by 0.16 Å", "adatom's_Bader_charge_e": 0.45, "adatom's_Hirshfeld_moment_muB": 2.28, "cell's_moment_muB": 2.31, "change_in_the_work_function_eV": -0.49, "adatom's_rough_share_of_the_motion_along_the_path": 0.97, "atoms_around_the_adatom_A": "Co 0.00 0.00 0.00; Au 1.60 -0.27 -1.84; Au -1.60 -0.27 -1.84; Au 0.00 1.67 -3.30; Au 1.45 -3.10 -2.20; Au -1.45 -3.11 -2.20; Au 0.00 -1.27 -3.99"}, "saddle of the descent by exchange": {"energy_over_the_terrace_site_eV": 0.331, "nearest_neighbours_A": "1 Au at 2.47, 1 Au at 2.51, 1 Au at 2.55, 1 Au at 2.56, 1 Au at 2.84, 1 Au at 2.95", "distance_beyond_the_edge's_row_A": -0.83, "height_over_the_edge's_row_A": 0.36, "most_displaced_atom_of_the_slab": "Au, by 1.49 Å, with its neighbours 1 Co at 2.47, 1 Au at 2.65, 1 Au at 2.79, 1 Au at 2.81 Å", "adatom's_Bader_charge_e": 0.6, "adatom's_Hirshfeld_moment_muB": 2.1, "cell's_moment_muB": 2.12, "change_in_the_work_function_eV": -0.08, "adatom's_rough_share_of_the_motion_along_the_path": 0.48, "atoms_around_the_adatom_A": "Co 0.00 0.00 0.00; Au -1.15 2.15 0.40; Au -0.86 -2.31 -0.47; Au 0.80 -0.12 -2.41; Au 2.41 0.86 -0.15; Au 2.02 -1.93 -0.53; Au -1.99 -0.17 -2.16; Au 0.76 2.70 -1.58; Au -3.60 0.95 -0.19; Au -2.28 2.87 -1.89; Au -3.66 -1.94 -0.55; Au 0.70 -3.08 -2.77"}, "site at the step's foot": {"energy_over_the_terrace_site_eV": -0.218, "nearest_neighbours_A": "2 Au at 2.55, 2 Au at 2.61, 1 Au at 2.76", "distance_beyond_the_edge's_row_A": 2.93, "height_over_the_edge's_row_A": -0.36, "most_displaced_atom_of_the_slab": "Au, by 0.23 Å", "adatom's_Bader_charge_e": 0.56, "adatom's_Hirshfeld_moment_muB": 2.15, "cell's_moment_muB": 2.17, "change_in_the_work_function_eV": -0.13, "atoms_around_the_adatom_A": "Co 0.00 0.00 0.00; Au 1.60 -1.05 -1.69; Au -1.60 -1.05 -1.68; Au -1.49 1.81 -1.15; Au 1.48 1.82 -1.15; Au 0.00 -2.76 -0.07; Au 0.00 0.60 -3.48; Au 2.93 -2.97 -0.07; Au -2.93 -2.97 -0.07"}, "saddle along the step's foot": {"energy_over_the_terrace_site_eV": 0.361, "nearest_neighbours_A": "1 Au at 2.44, 1 Au at 2.69, 1 Au at 2.71, 1 Au at 2.72", "distance_beyond_the_edge's_row_A": 2.45, "height_over_the_edge's_row_A": 0.15, "most_displaced_atom_of_the_slab": "Au, by 0.44 Å", "adatom's_Bader_charge_e": 0.55, "adatom's_Hirshfeld_moment_muB": 2.16, "cell's_moment_muB": 2.17, "change_in_the_work_function_eV": -0.2, "adatom's_rough_share_of_the_motion_along_the_path": 0.8, "atoms_around_the_adatom_A": "Co 0.00 0.00 0.00; Au 0.01 -0.55 -2.38; Au -0.01 2.25 -1.48; Au -1.43 -2.25 -0.47; Au 1.43 -2.27 -0.45; Au 2.92 -0.38 -1.94; Au -2.94 -0.39 -1.95; Au 2.87 2.39 -1.64; Au -2.89 2.38 -1.64"}}, "clean_surface": {"work_function_eV": {"r²SCAN+rVV10": 5.13, "PBEsol": 5.18, "RPBE": 4.89}}, "free_atom": {"moment_muB": {"r²SCAN+rVV10": 3.0, "PBEsol": 3.0, "RPBE": 3.0}}, "run_times": ["r²SCAN+rVV10 relaxation of a bulk metal in the DFT code (1 atoms): 8 s on 8 vCPUs (AMD EPYC).", "r²SCAN+rVV10 relaxation of a clean slab (80 atoms): 1,035 s on 16 vCPUs (AMD EPYC 9755).", "search for sites and paths on the learned potential PET-OMat-S v1.0.0 (81 atoms): 189 s on 8 vCPUs (Intel Xeon).", "r²SCAN+rVV10 single points that steer the search in the DFT code, 8 runs (81 atoms): 27 to 59 s each on one H100.", "search for sites and paths on the learned potential PET-OMat-S v1.0.0, corrected to the DFT points so far, 2 runs (81 atoms): 189 to 223 s each on 8 vCPUs (Intel Xeon).", "r²SCAN+rVV10 points that settle a minimum, and its search for lower states, in the DFT code, 3 runs (81 atoms): 59 to 133 s each on one H100.", "r²SCAN+rVV10 points that settle a saddle, and its search for lower states, in the DFT code, 4 runs (81 atoms): 103 to 116 s each on one H100.", "r²SCAN+rVV10 single point of a clean slab, with the search for lower states, in the DFT code (80 atoms): 43 s on one H100.", "r²SCAN+rVV10 states of a free atom in the DFT code (1 atoms): 152 s on 8 vCPUs (AMD EPYC).", "r²SCAN+rVV10 single points for the adatom's vibrations in the DFT code, 6 runs (81 atoms): 94 to 148 s each on one H100.", "PBEsol relaxation of a bulk metal in the DFT code (1 atoms): 7 s on 8 vCPUs (AMD EPYC).", "PBEsol relaxation of a clean slab, 2 runs (80 atoms): 87 to 817 s each on 16 vCPUs (Intel Xeon 6975P-C, Intel Xeon Platinum 8488C).", "PBEsol single point of a clean slab, with the search for lower states, in the DFT code (80 atoms): 424 s on 16 vCPUs (Intel Xeon 6975P-C).", "PBEsol states of a free atom in the DFT code (1 atoms): 26 s on 8 vCPUs (AMD EPYC).", "PBEsol points that settle a minimum, and its search for lower states, in the DFT code, 3 runs (81 atoms): 30 to 41 s each on one H100.", "PBEsol points that settle a saddle, and its search for lower states, in the DFT code, 4 runs (81 atoms): 45 to 81 s each on one H100.", "RPBE relaxation of a bulk metal in the DFT code (1 atoms): 7 s on 8 vCPUs (AMD EPYC).", "RPBE relaxation of a clean slab, 2 runs (80 atoms): 122 to 603 s each on 16 vCPUs (AMD EPYC 9755).", "RPBE single point of a clean slab, with the search for lower states, in the DFT code (80 atoms): 672 s on 16 vCPUs (AMD EPYC 9755).", "RPBE states of a free atom in the DFT code (1 atoms): 30 s on 8 vCPUs (AMD EPYC).", "RPBE points that settle a minimum, and its search for lower states, in the DFT code, 3 runs (81 atoms): 39 to 65 s each on one H100.", "RPBE points that settle a saddle, and its search for lower states, in the DFT code, 4 runs (81 atoms): 59 to 90 s each on one H100."]}